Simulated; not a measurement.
{"formula": "Y2NbRh5Ga2", "space_group": "P4/mbm", "property": "electric field gradients and quadrupole couplings", "method": {"name": "r²SCAN", "program": "dft", "known_error": "In our tests on 74 crystals, 83 quadrupole couplings of various elements lay typically 10% from the measured ones, and within 25% four times in five, though small ones can be far off."}, "notes": ["The gradients are for atoms at rest. Vzz is the tensor's principal value of largest size. A coupling is the size of eQVzz/h, for the isotope's tabulated quadrupole moment Q (Stone, IAEA, INDC(NDS)-0833, 2021). A site's number counts its element's sites in the structure's order."], "caution": "Some of these results are doubtful; see the notes after them.", "structure": {"cell": {"a": 9.789, "c": 3.521}, "sites": [["Y", "4g", 0.1725, 0.6725, 0], ["Nb", "2a", 0, 0, 0], ["Rh", "2c", 0, 0.5, 0.5], ["Rh", "8j", 0.0662, 0.202, 0.5], ["Ga", "4g", 0.375, 0.875, 0]], "relaxed_in": "r²SCAN", "starting_structure": "a calculated one from the Alexandria database"}, "values": {"sites": {"Y": {"Vzz_1e21_V_per_m2": -3.91, "asymmetry": 0.69}, "Nb": {"Vzz_1e21_V_per_m2": -2.3, "asymmetry": 0.0, "isotope": "93Nb", "quadrupole_coupling_size_MHz": 17.8, "highest_NQR_line_MHz": 2.96}, "Rh1": {"Vzz_1e21_V_per_m2": -4.98, "asymmetry": 0.4}, "Rh2": {"Vzz_1e21_V_per_m2": 5.01, "asymmetry": 0.77}, "Ga": {"Vzz_1e21_V_per_m2": -2.53, "asymmetry": 0.7, "Vzz_axis": "along c", "isotope": "69Ga", "quadrupole_coupling_size_MHz": 10.5, "highest_NQR_line_MHz": 5.65}}}, "ground_state": {"method": "r²SCAN", "program": "dft", "energy_above_hull_meV_per_atom": 22, "magnetic_order": "none"}, "notes_on_the_results": {"notes": ["At Ga, a coarser mesh of k-points changes the gradient by 6%.", "By Löwdin's projections, Ga's p orbital along the axis of Vzz holds 0.77 electrons, and the two across it 0.81 each on average. These counts move charge from anions to cations, so they compare only between sites with like neighbours, and to about 0.03 electron. In our tests an imbalance of under 0.2 electron followed the gradient poorly.", "At Y, Nb, Rh1 and Rh2, a coarser mesh of k-points may change the gradient by up to a quarter, or by 0.04 × 10²¹ V/m² where it is small."]}, "run_times": {"this_property": ["r²SCAN single point with electric field gradients, 2 runs (20 atoms): 25 s (252 k-points) and 41 s (550 k-points) on 16 vCPUs (Intel Xeon).", "r²SCAN single point (20 atoms, 252 k-points): 27 s on 16 vCPUs (Intel Xeon).", "Together these used 25 vCPU-minutes."]}}